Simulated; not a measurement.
{"film": "amorphous In–Ga oxide (In:Ga = 1:2)", "defect": "one added H", "method": "Plane-wave PAW DFT in VASP 6.6.1, with the potentials In_d, Ga_d_GW, Zn, O and H, at 450 eV, in a periodic amorphous cell of about 72 metal atoms, made self-consistent at the one k-point (¼, ¼, ¼). Each run begins with a rough one in PBEsol, which in a charged cell gives a BRMIX warning, as it starts from neutral atoms. Every run is a single point at a structure that r²SCAN relaxed in our DFT code, in a cell that a learned potential had quenched. A defect's structure is a minimum from a search about one site. It needn't be the lowest there, nor its charge the stable one. The cell has one defect for about 100 O, and a uniform background cancels any charge. Its O are matched to the perfect film's by the least movement, which also names any vacant site, and a distance from the defect is from the nearest of that site and its H. r²SCAN and LAK are meta-GGAs, and HSE06 is a screened hybrid. A shift is a core electron's binding energy, as XPS sees it, less its element's mean in the perfect cell. An initial-state shift has no hole, and is that of the depth of r²SCAN's 1s level, for the metals too. A shift with the hole comes from the cost in total energy of taking an electron from one atom's O 1s, In 3d, Ga 2p or Zn 2p shell and out of the cell, while the valence electrons relax, without spin, and the atoms and the other core electrons are held. That cost less the 1s level's depth is set against its mean over eight O, or two atoms of that metal, drawn at random from the perfect cell, and the difference is added to the initial-state shift. A defect's cell is aligned with the perfect one on the levels of the half of the atoms that lie furthest from the defect. The atoms described are any hydroxyl's O, the nearest metal to any H on metal and, where electrons are trapped, the nearby metal or pair of metals whose spheres gain most s electrons in r²SCAN. Beside an H, those must also match the metals that hold the electrons in our DFT code. If that leaves no O or no metal, the most changed one is added, which is that within 4 Å whose 1s level the defect moves most, up or down. In, Ga and Zn count as bonded to O within 2.65, 2.35 and 2.5 Å, and to H within 2.45, 2.2 and 2.25, and H to O within 1.3.", "film's_making": "The film is modelled by 8 cubic, periodic and stoichiometric cells of 180 atoms, with no surface and no hydrogen of their own. A learned potential cooled each from a melt, at 10 K/ps from 1,900 to 700 K, at no pressure. r²SCAN relaxed the cells to zero pressure, though a cube keeps a shear stress of about 1 GPa, and aged them: it put a vacancy (neutral, and +2) or a proton at each O, or a hydride beside each metal atom, relaxed, undid that and relaxed again, and kept any form that was over 0.04 eV lower with no O–O or metal–metal bond. A wider search can still find lower ones. A sputtered or ALD film isn't made so, and its structure may differ.", "known_errors": "An initial-state shift can have the wrong sign beside a defect: in our first 450 or so defects, r²SCAN's hole added 0.4 to 1.0 eV at a hydroxyl, and took 0.3 to 1.0 eV from a metal with trapped electrons, 0.2 ± 0.1 from a hydride's metal and 0.1 ± 0.2 from an O beside a vacancy. Beside a charged defect that was alone, with no free carriers, the shifts would be roughly 0.2 eV higher for each positive charge and lower for each negative one, which can be 100% of them, and that isn't added. The few drawn atoms leave the zero of the shifts with a hole unsure by about 0.04 eV, or 8% of a shift of 0.5 eV. In five defects' cells, a cutoff of 600 eV or four k-points moved r²SCAN's shifts by at most 0.01 eV, or 2% of their mean size. Between gases, such shifts were within about 5% of those of PySCF with all electrons, though each metal had only two or three gases. No larger cell was tried, and no second code has repeated a film.", "lab_check": "Against hydroxyls' measured O 1s shifts in eight crystalline hydroxides and oxyhydroxides, r²SCAN's were 14% (0.16 eV) off on average, mostly too small, which passes our bar of 25%. LAK's and HSE06's were 12% off. In amorphous InGaZnO₄, ZnGa₂O₄ and ZnAl₂O₄, seven separations of O 1s from a metal's line, less the same in that metal's own oxide, were 92% (0.23 eV) off in r²SCAN, which misses that bar, though the sources themselves scatter by 0.1 to 0.3 eV. The shifts of metal–metal bonds in GaSe and InSe had the right sign and were 33% too small, but are too few for a test. No shift at a vacancy or a hydride was checked.", "series": "XPS shifts: added H atoms in amorphous In–Ga oxide (In:Ga = 1:2)", "cell": {"name": "cell 6, site 160", "atoms_with_no_defect": "In24 Ga48 O108", "side_Å": 13.07, "film's_density_g/cm³": 5.82}, "charge": "+1", "hydrogen_is": "a hydroxyl", "atoms_within_4_Å_of_the_defect_or_described_below,_by_their_numbers_in_this_cell,_xyz_in_Å": "H 180: 0.00 0.00 0.00; O 110: 0.04 -0.78 -0.61; O 127: 0.08 1.23 1.32; Ga 65: -1.38 -1.94 -0.08; O 160: -0.06 1.88 -1.51; Ga 47: -0.85 2.36 0.17; In 16: 2.08 -1.44 0.29; Ga 40: -0.59 -0.02 2.56; O 179: -1.65 -1.32 1.65; O 155: 1.04 -1.29 2.19; O 81: 2.68 0.28 -0.65; In 23: -0.82 -0.28 -2.66; Ga 52: 1.93 1.81 -1.35; O 164: -2.54 1.75 0.24; O 104: -2.35 -1.38 -1.59; O 172: 0.95 -3.26 0.52; O 89: 1.90 3.02 0.06; O 156: 1.08 -0.46 -3.40; In 7: 1.87 2.36 2.04; O 178: 2.97 0.64 2.22; O 129: 0.12 -2.99 -2.45; O 123: 2.56 -2.63 -1.58", "atoms": [{"line": "O 1s of atom 110", "is": "a hydroxyl's O", "neighbours_(and_how_many_O_each_metal_has)": "Ga at 1.91 Å (4 O), In at 2.29 Å (6 O), In at 2.33 Å (6 O); H at 0.991 Å", "from_the_defect_Å": 0.99, "in_the_perfect_film": "Ga at 1.82 Å (4 O), In at 2.12 Å (6 O), In at 2.15 Å (6 O)", "moved_from_there_Å": 0.18, "initial-state_shift_in_r²SCAN_eV": 1.24, "of_which_the_change_from_the_perfect_film_eV": 1.85, "shift_with_the_hole_eV": {"r²SCAN": 1.67, "LAK": 1.79, "HSE06": 1.69}}, {"line": "Ga 2p of atom 65", "is": "the most changed metal within 4 Å", "neighbours": "O at 1.84, 1.86, 1.88 and 1.91 Å; nearest metal In at 2.94 Å", "from_the_defect_Å": 2.38, "in_the_perfect_film": "O at 1.82, 1.87, 1.87 and 1.89 Å; nearest metal In at 2.96 Å", "moved_from_there_Å": 0.09, "initial-state_shift_in_r²SCAN_eV": 0.56, "of_which_the_change_from_the_perfect_film_eV": 0.65, "shift_with_the_hole_eV": {"r²SCAN": 0.57, "LAK": 0.59, "HSE06": 0.61}}], "other_atoms_within_4_Å": {"columns": "the atom (and its neighbours), its distance from the defect in Å, its initial-state shift in r²SCAN, and the change in that from the perfect film, in eV", "rows": ["O 127 (InGa2) 1.80 0.17 0.41", "O 160 (InGa3) 2.41 0.68 0.03", "Ga 47 (4 O) 2.51 -0.05 0.15", "In 16 (6 O) 2.55 0.06 0.39", "Ga 40 (5 O) 2.62 -0.03 0.19", "O 179 (InGa2) 2.68 0.11 0.17", "O 155 (In2Ga2) 2.75 -0.40 0.06", "O 81 (InGa2) 2.78 0.21 0.12", "In 23 (6 O) 2.80 0.48 0.39", "Ga 52 (5 O) 2.98 0.20 0.09", "O 164 (InGa2) 3.10 -0.18 0.03", "O 104 (InGa2) 3.15 0.65 0.43", "O 172 (InGa2) 3.44 -0.24 0.23", "O 89 (InGa2) 3.57 0.23 0.07", "O 156 (InGa2) 3.60 -0.04 0.16", "In 7 (5 O) 3.64 -0.09 0.17", "O 178 (In2Ga) 3.77 -0.18 0.10", "O 129 (Ga3) 3.87 0.42 0.25", "O 123 (In2Ga2) 4.00 0.09 0.13"]}, "initial-state_shifts_in_r²SCAN_of_the_cell's_107_O_other_than_a_hydroxyl's": {"mean_change_from_the_perfect_film_of_the_13_within_4_Å_eV": 0.17, "greatest_eV": {"here": 1.02, "at_the_same_sites_in_the_perfect_film": 0.97}, "number_over_+0.8_eV": {"here": 2, "at_the_same_sites_in_the_perfect_film": 2}}, "rough_addition_to_the_shifts_beside_the_defect_if_it_were_alone,_with_no_background_or_free_carriers,_as_a_point_charge_in_the_film's_calculated_static_permittivity_eV": 0.2, "mean_seconds_for_one_hole_on_16_vCPUs,_with_the_last_two_starting_from_r²SCAN's_orbitals": {"the start in PBEsol": 324, "r²SCAN": 494, "LAK": 599, "HSE06": 3506}, "run_times": ["r²SCAN ground state, with core levels and field gradients, in VASP, 2 runs (180 to 181 atoms): 721 to 742 s each on 16 vCPUs (AMD EPYC, Intel Xeon).", "single points with a core hole in r²SCAN, then LAK, then HSE06, in VASP, 2 runs (181 atoms): 4,660 to 5,189 s each on 16 vCPUs (AMD EPYC, Intel Xeon).", "LAK ground state, with core levels and field gradients, in VASP (181 atoms): 820 s on 16 vCPUs (AMD EPYC).", "HSE06 ground state, with core levels and field gradients, in VASP (181 atoms): 3,440 s on 16 vCPUs (Intel Xeon)."]}